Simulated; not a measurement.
{"formula": "Y4GeN3", "space_group": "P6_3/mmc", "property": "surface energy and work function", "of": {"face": "(0 0 0 1)", "terminations": ["Y, with N at 1.25 Å beneath it as cut", "Ge, with Y at 2.28 Å beneath it as cut"]}, "method": {"name": "r²SCAN on a slab", "program": "dft", "known_error": "In our r²SCAN tests, work functions were 0.2 eV too low on average and up to 0.7 (37 faces of 16 crystals), and five elements' mean surface energies within 21% of measurement; compounds' are untested."}, "notes": ["The surface stress is rough: in our test on one face of a metal, it went from 0.8 to 1.9 N/m with the mesh and the thickness.", "The cut breaks 28.4 Y–Ge (3.04 Å) bonds per nm², for the two new faces together.", "The slab's two sides differ, so its energy and stress are their means, and any pair of numbers is in the order of the terminations.", "The slab is bare and stoichiometric. A learned potential (PET-OMat) chose its cut and starting positions, from which r²SCAN relaxed it, with its middle held. A reconstruction may have been missed, and no other thickness was tried."], "values": {"mean_surface_energy_J_per_m2": 2.32, "work_function_eV": [4.29, 5.53], "mean_tensile_surface_stress_averaged_over_directions_N_per_m": 2.2, "outer_atoms_move_out_from_slab_middle_A": [{"Y": 0.0}, {"Ge": 0.11}]}, "structure": {"cell": {"a": 3.49, "c": 25.625}, "sites": [["Y", "4e", 0, 0, 0.1611], ["Y", "4f", "1/3", "2/3", 0.0535], ["Ge", "2c", "1/3", "2/3", 0.25], ["N", "2a", 0, 0, 0], ["N", "4f", "1/3", "2/3", 0.6123]], "relaxed_in": "r²SCAN", "starting_structure": "a calculated one from the Open Quantum Materials Database", "slab": {"atoms": 16, "thickness_A": 25.6, "surface_cell": {"a": 3.49, "b": 3.49, "gamma": 120.0}}}, "ground_state": {"method": "r²SCAN", "program": "dft", "energy_above_hull_meV_per_atom": 75, "magnetic_order": "none"}, "run_times": {"this_property": ["The learned potential PET-OMat, first guess at the structure, which DFT may not use (16 atoms): 9 s on 4 vCPUs (AMD EPYC).", "The learned potential PET-OMat, screening and relaxations of candidate slabs, 4 runs: from 75 s (at most 112 atoms, 1 face) to 5.0 min (at most 112 atoms, 14 faces) on 16 vCPUs (AMD EPYC), summing to 12 min.", "r²SCAN relaxation in a fixed cell (160 atoms, 8 k-points, cell with vacuum, 7 steps): 18 s on one H100 GPU.", "r²SCAN relaxation in a fixed cell (64 atoms, 22 k-points, cell with vacuum, 11 steps): 2.5 min on 16 vCPUs (AMD EPYC).", "r²SCAN single point, 2 runs: 6 s (16 atoms, 1,026 k-points) and 11 s (160 atoms, 18 k-points, cell with vacuum) on one H100 GPU.", "r²SCAN single point, 2 runs: 48 s (16 atoms, 1,056 k-points) and 74 s (64 atoms, 48 k-points, cell with vacuum) on 16 vCPUs (AMD EPYC).", "r²SCAN relaxation in a fixed cell (16 atoms, 121 k-points, cell with vacuum, 5 steps): 12 s on 16 vCPUs (AMD EPYC).", "r²SCAN single point, 2 runs (16 atoms): 42 s (256 k-points, cell with vacuum) and 43 s (768 k-points) on 4 vCPUs (Intel Xeon).", "Together these used 4.5 vCPU-hours and 35 s of an H100.", "These runs were for 3 cuts of its faces together."]}}